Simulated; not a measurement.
{"formula": "TaV2", "space_group": "Fd-3m", "property": "the elastic constants, and the bulk, shear and Young's moduli, in a hybrid", "method": {"name": "small strains in a hybrid, starting from the crystal as relaxed in HSEsol", "program": "dft", "run_in": "HSEsol", "in_general": "The crystal is strained slightly along each independent direction, in the hybrid that relaxed it and its own magnetic order. Each cell's atoms are relaxed on a coarse k-mesh, and r²SCAN's change of stress on a fine one corrects for that, except in a magnetic or correlated insulator, or where a strain nearly closes r²SCAN's gap. The moduli are Hill's means at 0 K. The DFT code relaxes the crystal and each strained cell's atoms, and gives the stresses. Our own scripts combine them and fit the constants.", "caveats": ["Those differ slightly, which adds to the error of any difference between the runs, and can by itself fail a check."]}, "caution": "Some of these results are doubtful; see the notes after them.", "structure": {"origin_choice": 2, "cell": {"a": 7.022}, "sites": [["Ta", "8a", 0.125, 0.125, 0.125], ["V", "16d", 0.5, 0.5, 0.5]], "relaxed_in": "HSEsol", "starting_structure": "a measured one from the Crystallography Open Database"}, "values": {"bulk_modulus_in_GPa": null, "shear_modulus_in_GPa": null, "Young's_modulus_in_GPa": null}, "notes_on_the_results": {"notes": ["There are no reliable elastic constants in HSEsol. A strained cell lies 1.6 meV per atom lower than it would if its stress were linear in the strain, so the stresses give no reliable elastic constants. That can happen where a strain lets an open shell's orbitals or spins settle into another state, or where the crystal is near an instability.", "A linear fit to the stresses all the same gives, in GPa, C₁₁ = 282, C₁₂ = 197, C₄₄ = 15.9 (atoms relaxed under strains of about 2%). Hill's mean of those gives a bulk modulus of 226 GPa and a shear modulus of 23.8 GPa. These numbers may be far off, and don't count as results."]}, "run_times": {"this_calculation": ["r²SCAN relaxation in a fixed cell for the elastic constants, 5 runs (6 atoms, 14×14×14 k-mesh, spin-polarised): from 28 s (1 step) to 2.5 min (3 steps) on 16 vCPUs, summing to 7.7 min.", "HSEsol relaxation in a fixed cell for the elastic constants, 5 runs (6 atoms, 5×5×5 k-mesh, spin-polarised): from 23 s (1 step) to 4.2 min (4 steps) on 16 vCPUs, summing to 8.0 min.", "r²SCAN single point for the elastic constants, 7 runs (6 atoms): from 3 s (5×5×5 k-mesh) to 11 s (6×6×6 k-mesh, spin-polarised) on 4 vCPUs (Intel Xeon), summing to 46 s.", "r²SCAN single point for the elastic constants (6 atoms, 14×14×14 k-mesh): 9 s on 4 vCPUs (Intel Xeon).", "r²SCAN single point for the elastic constants, 3 runs (6 atoms, 14×14×14 k-mesh): from 7 s to 67 s (spin-polarised) on 16 vCPUs, summing to 2.0 min.", "HSEsol single point for the elastic constants, 2 runs (6 atoms, 6×6×6 k-mesh): 32 s and 17 min (spin-polarised) on 16 vCPUs.", "Together these used 9.4 vCPU-hours."]}}